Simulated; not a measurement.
{"formula": "Fe(VO)2(PO4)2", "space_group": "P2_1/c", "property": "relaxed structure and formation energy", "method": {"name": "r²SCAN+U (U = 2.5 eV on Fe and 1 eV on V)", "program": "dft", "known_error": "On oxides and halides with a U in our tests, it missed measured formation enthalpies by 0.03 eV per atom and volumes by 1% on average. Its competing phases and elements may have used any of our builds. Put on one zero, their energies agreed within 0.13 meV per atom in nine of ten, but about one magnetic run in fifty ended in another state."}, "notes": ["A learned potential took the relaxation's first steps, and DFT finished it. No distortion of lower symmetry was looked for, except any that an order of spins or orbitals brings, so the crystal may be unstable against one.", "The hull is built from a list of measured and predicted phases of these elements, in the same method. Most of those were relaxed by a learned potential and then loosely by DFT, which in a few left the potential's cell as it was.", "The energies of the metals with a U, and of O₂, F₂ and Cl₂, each have a shift that is fitted to measured formation enthalpies.", "A label such as O1 counts that element's sites, in the structure's order.", "The formation energy is relative to Fe's fitted energy, V's fitted energy, black P (measured enthalpies usually start from red P or else from white P, which lies higher) and O₂'s fitted energy.", "Our list of phases has no other structure of this formula, so none was compared.", "Its gap is called direct or indirect in the zone of the magnetic cell, which is twice as large as the crystal's primitive cell and folds its bands.", "In our tests on oxides, the gap in r²SCAN with a U missed measured ones by 0.5 eV on average, and was about as often too wide as too narrow.", "r²SCAN+U can choose the wrong magnetic order, or give one to a crystal that really has none."], "caution": "Some of these results are doubtful; see the notes after them.", "structure": {"cell": {"a": 6.351, "b": 7.335, "c": 7.41, "beta": 90.12}, "sites": [["Fe", "2a", 0, 0, 0], ["V", "4e", 0.2594, 0.2202, 0.3299], ["P", "4e", 0.2517, 0.6204, 0.1245], ["O", "4e", 0.0584, 0.7503, 0.6217], ["O", "4e", 0.2365, 0.1635, 0.1146], ["O", "4e", 0.2282, 0.0067, 0.7901], ["O", "4e", 0.258, 0.5088, 0.9516], ["O", "4e", 0.4437, 0.7438, 0.142]], "relaxed_in": "r²SCAN+U (U = 2.5 eV on Fe and 1 eV on V)", "before_relaxation": {"source": "a guess, made by putting other elements into another crystal's structure, and relaxing or resizing it with learned potentials", "space_group": "P2_1/c", "cell": {"a": 6.346, "b": 7.366, "c": 7.387, "beta": 90.12}, "sites": [["Fe", "2a", 0, 0, 0], ["V", "4e", 0.2488, 0.2216, 0.3377], ["P", "4e", 0.2561, 0.6215, 0.1292], ["O", "4e", 0.0695, 0.7438, 0.6229], ["O", "4e", 0.2144, 0.1608, 0.1192], ["O", "4e", 0.2235, 0.003, 0.7961], ["O", "4e", 0.2571, 0.5075, 0.9586], ["O", "4e", 0.4527, 0.7374, 0.1475]]}}, "values": {"formation_energy_eV_per_atom": -2.411, "energy_above_hull_meV_per_atom": 0, "band_gap_eV": 1.61, "gap_is_direct": true, "least_direct_gap_eV": 1.61, "density_g_per_cm3": 3.65, "volume_Å3_per_atom": 11.51, "magnetic_order": "antiferromagnetic", "kind_of_order_is_decided_in_this_method": true, "net_moment_μB_per_formula_unit": 0.0, "dimensions_of_bonding": 3, "is_polar": false, "nearest_neighbours_Å": {"P–O": 1.52, "V–O": 1.65, "Fe–O": 2.08}, "neighbours": {"Fe": "6 O (2 at 2.08, 2 at 2.10 and 2 at 2.13 Å) [FeO₆ octahedron, angles 78 to 102°]", "V": "6 O (1 at 1.65 and 5 at 1.90 to 2.28 Å) [VO₆ octahedron, uneven bonds, angles 75 to 104°]", "P": "4 O (2 at 1.52 and 2 at 1.55 Å)", "O1 and O3": "1 P at 1.55 Å, 1 V at 2.03 to 2.06 Å and 1 Fe at 2.08 to 2.13 Å", "O2": "2 V at 1.65 and 2.28 Å and 1 Fe at 2.10 Å", "O4 and O5": "1 P at 1.52 Å and 1 V at 1.90 to 1.91 Å (P–O–V 138 to 151°)"}, "shortest_distances_of_other_pairs_Å": {"Fe–V": 2.92, "V–V": 3.73}, "lowest_mixture_of_other_formulas": [{"formula": "VPO4", "space_group": "Cmcm", "share_of_atoms": 0.444, "formation_energy_eV_per_atom": -2.574, "structure_is_from": "the Materials Project"}, {"formula": "Fe7(PO4)6", "space_group": "P-1", "share_of_atoms": 0.274, "formation_energy_eV_per_atom": -2.199, "structure_is_from": "the Materials Project"}, {"formula": "Fe2V4O13", "space_group": "P2_1/c", "share_of_atoms": 0.141, "formation_energy_eV_per_atom": -2.169, "structure_is_from": "the Materials Project"}, {"formula": "V4O5(PO4)2", "space_group": "P1", "share_of_atoms": 0.141, "formation_energy_eV_per_atom": -2.478, "structure_is_from": "the Materials Project"}], "energy_above_that_mixture_meV_per_atom": -10}, "notes_on_the_results": {"notes": ["Through its 6 O, Fe shares faces with 2 V, and corners with 2 V and 4 P. Through its 6 O, V shares a face with 1 Fe, and corners with 1 Fe, 2 V (V–O–V 142°) and 4 P. Through its 4 O, P shares corners with 2 Fe and 4 V.", "Occupations of the d shells' natural orbitals, out of 1 for each spin, with U = 2.5 eV on Fe and 1 eV on V: Fe, majority 1.00 × 2, 0.99 × 2, 0.97 and minority 0.97, 0.12, 0.09, 0.03 × 2; V, majority 0.99, 0.35, 0.28 × 2, 0.23 and minority 0.30, 0.24, 0.21, 0.18, 0.09.", "The electrons with a U may settle in several states, and this is the lowest that a search found in this cell."]}, "run_times": {"relaxation_and_ground_state": ["The learned potential PET-OMat, first guess at the structure, which DFT may not use (30 atoms): 16 s on 4 vCPUs (AMD EPYC).", "r²SCAN+U single point, 28 runs (spin-polarised): from 11 s (30 atoms, 36 k-points) to 56 s (60 atoms, 64 k-points) on 16 vCPUs (AMD EPYC), summing to 8.7 min.", "r²SCAN+U single point, 2 runs (30 atoms, light settings): 11 s (3×3×3 k-mesh) and 24 s (16 k-points, spin-polarised) on 4 vCPUs (AMD EPYC).", "r²SCAN+U search for the lowest filling of the orbitals, 2 runs (spin-polarised, light settings): 66 s (60 atoms, 4 k-points) and 4.2 min (30 atoms, 8 k-points) on 4 vCPUs (AMD EPYC).", "r²SCAN+U relaxation (30 atoms, 36 k-points, spin-polarised, 8 steps): 30 s on 16 vCPUs (AMD EPYC).", "r²SCAN+U single point with band energies, 2 runs (60 atoms, 64 k-points, spin-polarised): 81 s (bands at 31 k-points) and 93 s (bands at 43 k-points) on 16 vCPUs (AMD EPYC).", "Together these used 3.6 vCPU-hours."]}}